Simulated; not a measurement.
{"formula": "InGeIrO6", "space_group": "P-31c", "property": "a calculation that gave no result", "of": {"calculation": "the electrons' response", "settings": {"functional": "hse06"}}, "method": {"name": "the electrons' response in HSE06, for the crystal as relaxed in r²SCAN", "program": "dft"}, "notes": ["The remaining notes are on the crystal's structure and ground state.", "With spin–orbit coupling a gap in r²SCAN is usually too narrow, so it needn't be nearer the real one than the gap without.", "The magnetic orders were compared without spin–orbit coupling, which is strong on Ir, and can change which is lowest.", "r²SCAN can choose the wrong magnetic order, or give one to a crystal that really has none."], "caution": "The crystal's structure or ground state is in some doubt; see the notes after the results.", "structure": {"cell": {"a": 5.054, "c": 9.058}, "sites": [["In", "2b", 0, 0, 0], ["Ge", "2c", "1/3", "2/3", 0.25], ["Ir", "2d", "2/3", "1/3", 0.25], ["O", "12i", 0.0095, 0.3615, 0.1367]], "relaxed_in": "r²SCAN", "starting_structure": "a calculated one from the Alexandria database"}, "ground_state": {"method": "r²SCAN", "program": "dft", "energy_above_hull_meV_per_atom": 37, "magnetic_order": "antiferromagnetic"}, "notes_on_the_results": {"notes": ["The electrons, or their response, did not reach self-consistency.", "The remaining notes are on the crystal's structure and ground state.", "Without a U, the gap in r²SCAN of a compound with moments on an open d shell can be several times too narrow.", "By the formula's charges, its Ir has four 5d electrons, and in an octahedron spin–orbit coupling usually leaves such an ion with no moment (J = 0). So the real crystal may well have no moments on Ir, and no order of them. In our tests K₂OsBr₆ and Ba₂YIrO₆ kept their moments even with the coupling, though both are really non-magnetic (Warzanowski et al., doi:10.1103/PhysRevB.108.125120, 2023; and Hammerath et al., arXiv:1707.06027, 2017)."]}, "run_times": {"this_calculation": ["HSE06 single point (18 atoms, 48 k-points, spin-polarised): 43 s on 16 vCPUs (AMD EPYC).", "HSE06 DFPT permittivity and Born charges with their ground state, stopped by an error, 2 runs (18 atoms, 48 k-points, spin-polarised): 3.7 to 8.1 min each on 32 vCPUs.", "Together these used 6.5 vCPU-hours."]}}